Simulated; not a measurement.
{"step": "WO(CH3)F3* → WOF3* + CH3*", "face": "W(110)", "about": "Part of a network of reactions for the thermal atomic layer deposition of W on itself. The slab was cut from the crystal at rev-vdW-DF2's lattice (a = 3.172 Å), and is 6.7 Å thick, with its lowest 50% of atoms held. In rev-vdW-DF2's tests of this slab with Cl, CO and an adatom, a finer k-mesh than the energies' moved an energy of adsorption by up to 0.04 eV (2.1%), a wider cell (where the site was the same) by 0.010 eV (0.5%), and more held layers by 0.02 eV (0.8%), where the percentages are of those energies' mean size.", "method": "Plane-wave PAW DFT in our DFT code. rev-vdW-DF2 made the structures and vibrations, from starts that learned potentials proposed, and r²SCAN+rVV10, optB88-vdW and RPBE are single points on those structures. optB88-vdW is close kin to rev-vdW-DF2, so their agreement shows little, and RPBE has no dispersion, so it binds large fragments too weakly. A star marks what is adsorbed. Each fragment is alone in its cell on a clean face, where a film that grows is crowded and rough. Energies are electronic, with no zero-point energy unless they say so. The slab is W64, with its lowest 32 atoms held, in a cell of 1.14 nm² by 25 Å, with a dipole correction. Its k-mesh is 3×3 for structures and 3×3 for energies, which are extrapolated from a Gaussian smearing of 0.2 eV. Each energy had a search for lower electronic states. rev-vdW-DF2's also tested for a magnet, and the other methods have spin only where it found one. Wavenumbers are with the slab held still, so by the reduced mass the stretch of a bond to one of its atoms is too low, by up to about half where that atom is much the lighter. Reactants and products are each at their lowest found, and apart, from runs that aren't among those timed here. Atoms count as bonded within 1.22 times the sum of their covalent radii plus 0.1 Å, and hollows of different stacking aren't told apart.", "search": "The learned potential PET-MAD began 18 scans and 40 guesses with the bonds half made, and refined the lowest, which it also tried at 24 other places. Another learned potential climbed from 32 copies of the lowest tops. DFT tried 4 of the lowest paths, and a lower one may exist. Moves between sites and conformers are taken to be faster than the step. One calculator jumped between all these structures, which is the likely cause of any warning on its trajectory's energy.", "known_errors": ["Against 15 barriers of small molecules on Ru, Rh, Ir and NiAl, derived from measurements (three are those of functionals that match molecular beams, one of them RPBE), the mean absolute error was 0.41 eV (46% of the mean size) in rev-vdW-DF2, 0.50 (55%) in r²SCAN+rVV10, 0.35 (39%) in optB88-vdW and 0.16 (18%) in RPBE. On average rev-vdW-DF2 put the 7 from the gas 0.56 eV (77%) too low, the 5 splittings on the surface 0.29 eV (31%) too low and the 3 recombinations 0.28 eV (22%) too high. In rev-vdW-DF2, 29 differences between them of over 0.2 eV (0.87 on average) were 58% off, and 86% had the right sign. So rev-vdW-DF2 missed our pass mark (0.2 eV and 25%, with differences under 50% off and 85% right in sign). RPBE met it. Trends between faces are barely tested. No measured case had a halogen, a precursor or a large ligand, or was on Mo or a silicide.", "In all 26 whole reactions that were checked against tabulated enthalpies (of metal halides, carbonyls and RuO₄), all four methods put the way from the gaseous precursor to the film too far uphill, by a mean 1.6 to 1.9 eV a molecule (47% to 57% of the mean size). Their spread doesn't show this error, and how it's shared among the steps is unknown.", "A random 162 steps were searched again on PET-MAD alone, about three times as hard and from another seed. In rev-vdW-DF2 its top was over 0.1 eV lower (about 14% of a typical barrier) in 24, and that much higher in 11. Only 10 of the lower ones were converged saddles that lead to the products, and those were at most 0.5 eV lower.", "As a test of the program alone, VASP made r²SCAN+rVV10 single points on the same structures for 1099 steps of smaller fragments without spin. Its barriers differed from our DFT code's by a mean 0.004 eV (0.6% of their mean size), and by at most 0.03."], "outcome": "The top is a saddle that was converged on DFT's forces, with a negative curvature along its mode. DFT relaxations from its two sides gave the structures before and after it. Those could stop at 0.05 eV/Å, so either may be a shelf and no true minimum.", "top_above_the_reactants_eV": {"r²SCAN+rVV10": 0.54, "optB88-vdW": 0.61, "RPBE": 0.6}, "reaction_energy_eV": {"rev-vdW-DF2": -1.06, "r²SCAN+rVV10": -1.1, "optB88-vdW": -1.02, "RPBE": -1.25, "range": "0.23 eV, 21% of their mean size (0.08 eV without RPBE)", "signs": "agree"}, "rates": {"about": "By transition-state theory, at kT/h over the highest in free energy of the top and the two sides, with no tunnelling, diffusion or count of equivalent paths. Where two fragments meet, a constant is per site, and is to be multiplied by both coverages. The adsorbate's atoms vibrate harmonically on a rigid slab, with imaginary modes and those under 50 cm⁻¹ raised to that, which understates the entropy of what is loosely bound.", "°C": [200, 300, 400], "forward": {"rev-vdW-DF2_zero_point_change_to_the_top_eV": -0.06, "rev-vdW-DF2_prefactor_over_the_top_at_300_°C_per_s": "1.8e+13", "log10_rate_constant_per_s": {"rev-vdW-DF2": [8.0, 9.0, 9.7], "r²SCAN+rVV10": [8.1, 9.1, 9.7], "optB88-vdW": [7.4, 8.4, 9.2], "RPBE": [7.5, 8.5, 9.3], "range": [0.7, 0.7, 0.5], "range_without_RPBE": [0.7, 0.7, 0.5]}}, "backward": {"rev-vdW-DF2_zero_point_change_to_the_top_eV": -0.02, "rev-vdW-DF2_prefactor_over_the_top_at_300_°C_per_s": "1.1e+13", "log10_rate_constant_per_s": {"rev-vdW-DF2": [-4.0, -1.0, 1.1], "r²SCAN+rVV10": [-4.3, -1.2, 0.9], "optB88-vdW": [-4.2, -1.1, 1.0], "RPBE": [-6.5, -3.1, -0.6], "range": [2.5, 2.1, 1.7], "range_without_RPBE": [0.3, 0.2, 0.2]}}}, "in_rev-vdW-DF2": {"apart": {"WO(CH3)F3*": "W to 4 W; C to 1 W; H to 1 W; F to 1 W (×2); O to 3 W", "WOF3*": "W to 4 W; F to 1 W (×2); O to 1 W", "CH3*": "C to 3 W"}, "along_the_path": {"before": {"eV_against_the_top_on_the_structures_mesh": -0.04, "parting_W1–C2_Å": 2.46, "bonded": "W to 4 W; C to 2 W; H to 1 W; F to 1 W (×2); O to 3 W"}, "top": {"eV_against_the_top_on_the_structures_mesh": 0.0, "parting_W1–C2_Å": 2.82, "bonded": "W to 4 W; C to 2 W; H to 1 W; F to 1 W (×2); O to 3 W"}, "after": {"eV_against_the_top_on_the_structures_mesh": -0.26, "parting_W1–C2_Å": 3.42, "bonded": "W to 4 W; C to 3 W; H to 1 W; F to 1 W (×2); O to 3 W"}}, "at_the_top": {"bonds_to_the_slab_Å": {"W1–W(s)": [2.54, 2.71, 2.86, 3.04], "C2–W(s)": [2.36, 2.38], "H3–W(s)": [2.06], "F7–W(s)": [2.22], "F8–W(s)": [2.21], "O9–W(s)": [2.17, 2.19, 2.25]}, "own_bonds_Å": {"C2–H3": 1.15, "C2–H4": 1.12, "C2–H5": 1.11, "W1–F6": 1.93, "W1–F7": 2.02, "W1–F8": 2.04, "W1–O9": 2.01}, "bader_charge_e": -1.85, "bader_charges_e": {"W1": 1.69, "C2": -0.47, "H3": -0.01, "H4": 0.0, "H5": 0.05, "F6": -0.64, "F7": -0.67, "F8": -0.68, "O9": -1.13}, "work_function_eV": {"clean": 5.02, "with_it": 5.29}, "d_band_centre_of_the_bonded_atoms_when_clean_eV": 0.0, "largest_move_of_a_slab_atom_Å": 0.18, "wavenumbers_cm-1": "136i 59 75 92 132 147 159 207 236 245 276 297 334 377 397 418 464 484 582 621 729 1186 1345 1423 2469 2754 2825", "structure_Å": "W1 0.00 0.00 2.01; C2 2.36 1.53 1.90; H3 3.46 1.24 2.04; H4 2.29 2.61 2.18; H5 2.00 1.02 2.82; F6 -0.19 0.41 3.89; F7 -1.09 -1.67 2.29; F8 1.52 -1.33 2.28; O9 -0.39 1.89 1.45; W(s) -0.99 -1.61 0.07; W(s) -1.85 1.04 0.09; W(s) 1.77 -1.56 0.10; W(s) 1.05 1.11 -0.01; W(s) 3.71 1.00 0.01; W(s) -0.09 3.64 0.06"}}, "run_times": ["a search for a fragment's poses with the learned potential PET-MAD (73 atoms): 805 s on 16 vCPUs (Intel Xeon).", "a search for a step's saddles with the learned potential PET-MAD (73 atoms): 1,211 s on 16 vCPUs (Intel Xeon).", "rev-vdW-DF2 search for a saddle and its ends in our DFT code, with the learned potential PET-MAD choosing the steps, 2 runs (73 atoms): 1,088 to 1,382 s each on 16 vCPUs (AMD EPYC).", "rev-vdW-DF2 relaxation of a slab in our DFT code (64 atoms): 78 s on 16 vCPUs (Intel Xeon).", "rev-vdW-DF2 single point on a slab in our DFT code, with a search for lower electronic states, 3 runs (64 to 73 atoms): 122 to 409 s each on 16 vCPUs (AMD EPYC, Intel Xeon).", "r²SCAN+rVV10 single point on a slab in our DFT code, with a search for lower electronic states, 2 runs (64 to 73 atoms): 151 to 218 s each on 16 vCPUs (AMD EPYC).", "optB88-vdW single point on a slab in our DFT code, with a search for lower electronic states, 2 runs (64 to 73 atoms): 45 to 173 s each on 16 vCPUs (AMD EPYC, Intel Xeon).", "RPBE single point on a slab in our DFT code, with a search for lower electronic states, 2 runs (64 to 73 atoms): 29 to 99 s each on 16 vCPUs (AMD EPYC, Intel Xeon).", "searches for saddles and their ends with a learned potential, and not DFT (73 atoms): 37 s on one shared H100.", "rev-vdW-DF2 force constants of an adsorbate by finite differences in our DFT code, 2 runs (73 atoms): 886 to 1,363 s each on 16 vCPUs (AMD EPYC)."]}